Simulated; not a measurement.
{"formula": "CoAsTe", "space_group": "Pmn2_1", "property": "band gap", "method": {"name": "HSE06, without phonons or spin–orbit coupling, but for the values that name the coupling", "program": "dft", "known_error": "In our tests HSE06 closed several narrow gaps, of up to 0.3 eV, and an optical one of 0.75 eV. A zero can also be false where the real crystal has a lower symmetry."}, "notes": ["The calculation keeps the crystal's symmetry, so it could miss a gap that needs orbitals or charges to order, or atoms to pair."], "caution": "The crystal's structure or ground state is in some doubt; see the notes after the results.", "structure": {"cell": {"a": 3.726, "b": 4.959, "c": 5.983}, "sites": [["Co", "2a", 0, 0.232, 0], ["As", "2a", 0, 0.0276, 0.36], ["Te", "2a", 0, 0.4602, 0.6264]], "relaxed_in": "r²SCAN", "starting_structure": "a calculated one from the Alexandria database"}, "values": {"band_gap_eV": 0.0, "band_gap_with_spin_orbit_eV": 0.0}, "ground_state": {"method": "r²SCAN", "program": "dft", "energy_above_hull_meV_per_atom": 15, "band_gap_eV": 0.0, "band_gap_with_spin_orbit_eV": 0.0, "magnetic_order": "none"}, "notes_on_the_results": {"notes": ["The valence and conduction bands overlap, by at least 0.14 eV.", "When HSE06 is made self-consistent with spin–orbit coupling, any gap is still under 0.05 eV.", "The remaining notes are on the crystal's structure and ground state.", "Another structure of this formula, one built by analogy with a form of CoAsSe, in space group Pbca, lies 15 meV per atom below the crystal."]}, "run_times": {"this_property": ["HSE06 single point with band energies (6 atoms, 180 k-points, bands at 4 k-points): 32 s on 16 vCPUs (Intel Xeon).", "HSE06 single point (6 atoms, 180 k-points): 29 s on 16 vCPUs (Intel Xeon).", "HSE06+SOC single point with band energies (6 atoms, 180 k-points, bands at 2 k-points): 4.4 min on 16 vCPUs (Intel Xeon).", "Together these used 87 vCPU-minutes."]}}